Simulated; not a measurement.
{"formula": "ZrCoNiSi2", "space_group": "I-4m2", "property": "magnetic moments under pressure", "method": {"name": "r²SCAN, from cells of slightly less and more volume with the shape and atoms relaxed, at 0 K", "program": "dft", "known_error": "In our tests of r²SCAN on three strongly magnetic metals, the net moment's fall with pressure was within 12% of the measured one in two of them, but three times too small in YFe₂, and in 29 crystals whose d ln m/d ln V was 1 or more, another meta-GGA found no magnetic order in half, and typically differed by a factor of two in the rest."}, "notes": ["The remaining notes are on the crystal's structure and ground state.", "r²SCAN can give a metal moments that are too large, or that the real one lacks, and can choose the wrong order."], "values": {"log_moment_slope_with_log_volume": 1.67, "hydrostatic_bulk_modulus_GPa": 179}, "structure": {"cell": {"a": 3.759, "c": 9.598}, "sites": [["Zr", "2a", 0, 0, 0], ["Co", "2c", 0, 0.5, 0.25], ["Ni", "2d", 0, 0.5, 0.75], ["Si", "4e", 0, 0, 0.3778]], "relaxed_in": "r²SCAN", "starting_structure": "a calculated one from the Alexandria database"}, "ground_state": {"method": "r²SCAN", "program": "dft", "energy_above_hull_meV_per_atom": 0, "magnetic_order": "antiferromagnetic"}, "notes_on_the_results": {"notes": ["With 2% less and more volume (steps of 0.02 in ln V), and the shape and atoms relaxed, in the same magnetic order, the pressure changes by +3.75 and −3.43 GPa, which is a bulk modulus of 179 GPa. Each 1% of volume changes a by 0.37% and c by 0.26%.", "The integral of the spin density's size, which is 0.32 μB per atom, changes by −3.37% when squeezed and by +3.32% when stretched, so d ln m/d ln V is 1.67."]}, "run_times": {"this_property": ["r²SCAN relaxation in a fixed cell, 5 runs (20 atoms, 507 k-points, spin-polarised): from 54 s (1 step) to 87 s (3 steps) on 16 vCPUs, summing to 6.2 min."]}}